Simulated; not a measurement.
{"formula": "Tl2TeSe2", "space_group": "C2/c", "property": "relaxed structure and formation energy", "method": {"name": "r²SCAN+rVV10", "program": "our DFT code"}, "notes": ["A learned potential took the relaxation's first steps, and DFT finished it. No distortion of lower symmetry was looked for, except any that an order of spins or orbitals brings, so the crystal may be unstable against one.", "The values with spin–orbit coupling rest on a further run, with no atom moved. All the others leave it out. In our tests on six compounds, our DFT code and VASP differed by 0.01 eV per atom on average in the coupling's effect on the formation energy.", "The hull is built from a list of measured and predicted phases of these elements, in the same method. Most of those were relaxed by a learned potential and then loosely by DFT, which in a few left the potential's cell as it was.", "Without spin–orbit coupling, which lowers free atoms of Tl, Pb, Bi and Po, the cohesive energy is too high.", "The formation energy is relative to hcp Tl, trigonal Te and trigonal Se.", "Without spin–orbit coupling, a narrow gap in r²SCAN+rVV10 of a compound of Sb, Te, Hg or Tl can be too wide as well as too narrow.", "With spin–orbit coupling a gap in r²SCAN+rVV10 is usually too narrow, so it needn't be nearer the real one than the gap without."], "structure": {"cell": {"a": 13.113, "b": 6.343, "c": 7.63, "beta": 109.48}, "sites": [["Tl", "8f", 0.1177, 0.1675, 0.455], ["Te", "4e", 0, 0.6559, 0.25], ["Se", "8f", 0.1888, 0.3323, 0.0667]], "relaxed_in": "r²SCAN+rVV10", "before_relaxation": {"source": "a calculated one, made by putting other elements into a structure from the Materials Project or the Crystallography Open Database and relaxing it with the learned potential PET-OMat", "space_group": "C2/c", "cell": {"a": 13.488, "b": 6.402, "c": 7.914, "beta": 110.18}, "sites": [["Tl", "8f", 0.1177, 0.1735, 0.4555], ["Te", "4e", 0, 0.6642, 0.25], ["Se", "8f", 0.1877, 0.3289, 0.061]]}}, "values": {"formation_energy_eV_per_atom": -0.251, "energy_above_hull_meV_per_atom": 52, "cohesive_energy_eV_per_atom": 2.77, "band_gap_eV": 0.77, "gap_is_direct": false, "least_direct_gap_eV": 0.89, "density_g_per_cm3": 7.71, "volume_Å3_per_atom": 29.91, "magnetic_order": "none", "formation_energy_with_spin_orbit_eV_per_atom": -0.201, "band_gap_with_spin_orbit_eV": 0.62, "least_direct_gap_with_spin_orbit_eV": 0.71, "dimensions_of_bonding": 3, "is_polar": false, "nearest_neighbours_Å": {"Se–Se": 2.41, "Te–Se": 2.83, "Tl–Te": 3.32}, "neighbours": {"Tl": "3 Te (1 at 3.32, 1 at 3.58 and 1 at 3.71 Å), 5 Se at 3.33 to 3.68 Å and 2 Tl at 3.47 and 3.59 Å [1 more Se at 4.10 Å]", "Te": "2 Se at 2.83 Å (177° apart) and 6 Tl (2 at 3.32, 2 at 3.58 and 2 at 3.71 Å)", "Se": "1 Se at 2.41 Å, 1 Te at 2.83 Å (Se–Se–Te 100°) and 4 Tl at 3.33 to 3.55 Å"}, "lowest_mixture_of_other_formulas": [{"formula": "Tl4TeSe4", "space_group": "C2", "share_of_atoms": 0.9, "formation_energy_eV_per_atom": -0.336, "structure_is_by_analogy": true}, {"formula": "Te", "share_of_atoms": 0.1}], "energy_above_that_mixture_meV_per_atom": 52}, "notes_on_the_results": {"notes": ["Through its 5 Se, Tl shares a face with 1 Tl, edges with 5 Tl, and corners with 6 Tl (Tl–Se–Tl 111 to 144°). That count leaves out Te.", "Another structure of this formula, one from Alexandria in space group C2/m, lies 10 meV per atom below the crystal. That structure has a formation energy of −0.260 eV per atom and 31.1 Å³ per atom, and is listed with 10 atoms in its primitive cell. On its own mesh of k-points, that structure's gap is 0.4 eV in r²SCAN+rVV10 (a full calculation, which looks between those k-points, may find it up to 1 eV narrower, or closed).", "No moments survive from a start with parallel spins.", "The band gap is indirect, from a point near k = (0.11, 0.53, 0) to a point near k = (0.26, 0, 0.18). The least direct gap lies at a point near k = (0.22, 0, 0.15). Here k is in the reciprocal axes of the conventional cell."], "on_the_method": {"known_error": "On compounds with a large volume per atom in our tests, it missed measured formation enthalpies by 0.06 eV per atom and volumes by 1.7% on average. Its competing phases and elements may have used any of our builds. Put on one zero, their energies agreed within 0.13 meV per atom in nine of ten, but about one magnetic run in fifty ended in another state."}}, "run_times": {"relaxation_and_ground_state": ["The learned potential PET-MAD, first guess at the structure, which DFT may not use (10 atoms): 25 s on 4 vCPUs (Intel Xeon).", "Our DFT code, r²SCAN+rVV10 single point, 2 runs (10 atoms): 14 s (48 k-points) and 27 s (36 k-points, spin-polarised) on 4 vCPUs (Intel Xeon).", "Our DFT code, r²SCAN+rVV10 relaxation, 2 runs (10 atoms): 17 s (36 k-points, 10 steps) and 17 s (135 k-points, 4 steps) on 16 vCPUs (Intel Xeon).", "Our DFT code, r²SCAN+rVV10 single point with band energies, 3 runs (10 atoms, 100 k-points): from 9 s (bands at 63 k-points) to 14 s (bands at 141 k-points) on 16 vCPUs (Intel Xeon), summing to 33 s.", "Our DFT code, r²SCAN+rVV10+SOC single point with band energies, 2 runs (10 atoms, 48 k-points): 18 s (bands at 14 k-points) and 39 s (with a search for the band edges over many further k-points) on 16 vCPUs (Intel Xeon).", "Together these used 37 vCPU-minutes."]}}